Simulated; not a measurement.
{"material": "HfO2 with Sn on 3.12% of the cation sites and uncompensated vacancies on 1.56% of the O sites, stress-free", "series": ["HfO2 with 1 Sn on cation sites and n uncompensated anion vacancies, in a cell of 32 formula units, stress-free: the number n changes", "HfO2 with 1 X on cation sites and 1 uncompensated anion vacancy, in a cell of 32 formula units, stress-free: the element X changes", "HfO2 with n Sn on cation sites and 1 uncompensated anion vacancy, in a cell of 32 formula units, stress-free: the number n changes"], "method": "Plane-wave PAW DFT in our DFT code, with static nuclei, in a neutral periodic cell of 32 formula units, Hf31SnO63. Structures were searched with the learned potential PET-MAD, which also proposed the steps, and relaxed on r²SCAN+rVV10's forces at the k-point (¼, ¼, ¼). Values in r²SCAN, PBEsol and LDA are each relaxed again in that functional, on its own lattice, and HSE06's are single points on the r²SCAN+rVV10 structures. Energies, gaps and charges are taken on four k-points that include Γ, after a search for lower electronic states, which also tries spin in the main method, and in the others if the gap is narrow. A gap is between the last filled and the first empty level there, a defect's included. The smooth cutoff is centred at 570 eV, or 510 eV in HSE06. The cell's edges are free and its angles held, but for the monoclinic phase's own. The polar phase's long axis is a, its polar and spacer layers alternate along b, and its polar axis is c. Space groups are those of the pure oxides. Each phase was tested for a plateau by relaxing its atoms further, towards 0.001 eV/Å, and then its cell if they moved, and any fall of over 0.5 meV per formula unit was kept. The cations are in one fixed quasi-random arrangement. Coordinations are Hoppe's effective ones, with their weighted bond lengths. Uncompensated vacancies were put in one at a time, and r²SCAN+rVV10 tried each on every distinct site of each stress-free phase. The search for the tetragonal phase leans against forms in which Hf and Zr lose their eighth bond, and of two searches for a sevenfold phase, one that keeps it whole is preferred to one that half collapses. Two cells' levels are lined up by the mean electrostatic potential at their O atoms. There is no vibrational, surface or interface energy.", "known_errors": ["The checks against measurements give mean differences, for r²SCAN+rVV10 unless another method is named. Our marks were set beforehand. A value's is in brackets, and changes between compositions or stresses have to be within 50% of their size, with 80% going the right way.", "The polar phase's lattice constants, against measured ones of HfO2 with Ce, Y or Zr and of ZrO2: 0.6% off on 16 values (mark 1%). This met our marks.", "The HSE06 gap, against a film of Hf0.5Zr0.5O2: 6% too high on 1 value (mark 10%). This met our marks.", "The tetragonal phase's energy over the monoclinic's at 0 K, against the heats of that change in hot HfO2 and ZrO2: 28% too high on 2 values (mark 30%); the change is 98% off. This missed our marks.", "Whether the dopants with which one lab found a high remanent polarisation (Y, La, Sr, Ba, Nd, Sm and Er) favour polar over monoclinic HfO2, at 6.25%, more than those with a low one (Al, Ga, In, Mg, Co and Ni): 42 of 42 pairs go the right way. This met our marks. The order within either group wasn't tested.", "Which way HfO2's phases move with more Y, Sr, Ba, Mg or Ce, against experiment: 5 of 6 go the right way. This met our marks. The wrong one is Mg's.", "Other dopants weren't checked, nor the effects of vacancies or strain.", "VASP's r²SCAN+rVV10 differs by 6% on 23 energies (of 36 meV per formula unit on average).", "In undoped crystals, on 33 energies (of 47 meV per formula unit on average), the differences from the RPA are 6% for r²SCAN+rVV10, 33% for r²SCAN, 13% for PBEsol, 35% for LDA and 50% for HSE06.", "A doped cell's stress-free phases are searched twice, the second time harder. So a lower form may remain.", "Another quasi-random arrangement of the dopants changed 84 energies between phases by 24% on average, and 28 meV per formula unit at most."], "doubts": ["Some of these results are doubtful; see the notes after them."], "energy_over_the_polar_phase_meV_per_formula_unit": {"monoclinic (P2₁/c)": {"r²SCAN+rVV10": -32.1, "r²SCAN": -47.7, "PBEsol": -47.5, "LDA": -37.3, "HSE06": -54.1, "methods_agree_on_the_sign": "yes"}, "antipolar orthorhombic (Pbca)": {"r²SCAN+rVV10": -14.0, "r²SCAN": -10.0, "PBEsol": -11.7, "LDA": -13.7, "HSE06": -7.1, "methods_agree_on_the_sign": "yes"}, "tetragonal (P4₂/nmc)": {"r²SCAN+rVV10": 63.3, "PBEsol": 58.9, "LDA": 53.2, "HSE06": 58.8, "methods_agree_on_the_sign": "yes among these, but there is no value in r²SCAN"}, "non-polar orthorhombic (Pbcn)": {"r²SCAN+rVV10": 65.9, "r²SCAN": 22.7, "PBEsol": 64.0, "LDA": 121.4, "HSE06": -0.5, "methods_agree_on_the_sign": "too close to tell"}}, "lowest_of_these": {"r²SCAN+rVV10": "monoclinic", "r²SCAN": "monoclinic", "PBEsol": "monoclinic", "LDA": "monoclinic", "HSE06": "monoclinic"}, "changes": {"from": "HfO2 with Sn on 3.12% of the cation sites, stress-free", "the monoclinic (P2₁/c) phase's energy over the polar phase's, in meV per formula unit": {"r²SCAN+rVV10": 9.8, "r²SCAN": 11.7, "PBEsol": 10.6, "LDA": 9.6, "HSE06": 13.2, "methods_agree_on_the_sign": "yes"}, "the antipolar orthorhombic (Pbca) phase's energy over the polar phase's, in meV per formula unit": {"r²SCAN+rVV10": 5.1, "r²SCAN": 5.1, "PBEsol": 4.4, "LDA": 4.5, "HSE06": 5.2, "methods_agree_on_the_sign": "yes"}, "the tetragonal (P4₂/nmc) phase's energy over the polar phase's, in meV per formula unit": {"r²SCAN+rVV10": -15.2, "PBEsol": -13.2, "LDA": -12.5, "HSE06": -14.1, "methods_agree_on_the_sign": "yes among these, but there is no value in r²SCAN", "note": "The other case's record lists a doubt on this."}, "the non-polar orthorhombic (Pbcn) phase's energy over the polar phase's, in meV per formula unit": {"r²SCAN+rVV10": 12.0, "r²SCAN": 13.6, "PBEsol": 12.0, "LDA": 10.5, "HSE06": 15.8, "methods_agree_on_the_sign": "yes"}, "the polar phase's gap, in eV": {"r²SCAN+rVV10": -1.32, "r²SCAN": -1.29, "PBEsol": -1.03, "LDA": -1.12, "HSE06": -1.74, "methods_agree_on_the_sign": "yes"}, "the polar phase's last filled and first empty levels, in eV": {"HSE06": [1.63, -0.12]}}, "phases": {"polar orthorhombic (Pca2₁)": {"search": "The last vacancy had 52 distinct sites, and r²SCAN+rVV10 refined 6.", "r²SCAN+rVV10": {"a_b_c_A": [5.241, 5.009, 5.053], "volume_per_cation_site_A3": 33.17, "by_element": {"Sn": {"coordination": 5.4, "bond_A": 2.284, "bader_charge_e": 1.46}, "Hf": {"coordination": 6.7, "bond_A": 2.128, "bader_charge_e": 2.73}, "O": {"coordination": 3.4, "bond_A": 2.13, "bader_charge_e": -1.36}}, "mean_anion_shifts_from_fluorite_A": {"tetragonal_along_a": 0.352, "polar_along_c": 0.281, "antipolar_along_c": 0.286}, "rms_shift_from_the_pure_phase_A": 0.07}, "r²SCAN": {"a_b_c_A": [5.258, 5.023, 5.069]}, "PBEsol": {"a_b_c_A": [5.239, 5.011, 5.053]}, "LDA": {"a_b_c_A": [5.191, 4.969, 5.008]}, "gap_eV": {"r²SCAN+rVV10": 3.19, "r²SCAN": 3.2, "PBEsol": 2.76, "LDA": 2.74, "HSE06": 3.87}, "lowest_sites_found": [{"what": "anion vacancy", "bonded_sites": ["Hf", "Hf", "Sn"], "nearest_dopant_A": 2.0}]}, "monoclinic (P2₁/c)": {"search": "The last vacancy had 59 distinct sites, and r²SCAN+rVV10 refined 6.", "r²SCAN+rVV10": {"a_b_c_A": [5.255, 5.076, 5.19], "angles_deg": [90.0, 90.0, 98.9], "volume_per_cation_site_A3": 34.18, "by_element": {"Sn": {"coordination": 4.9, "bond_A": 2.246, "bader_charge_e": 1.48}, "Hf": {"coordination": 6.7, "bond_A": 2.124, "bader_charge_e": 2.72}, "O": {"coordination": 3.4, "bond_A": 2.126, "bader_charge_e": -1.36}}}, "r²SCAN": {"a_b_c_A": [5.293, 5.102, 5.188], "angles_deg": [90.0, 90.0, 99.2]}, "PBEsol": {"a_b_c_A": [5.269, 5.085, 5.186], "angles_deg": [90.0, 90.0, 99.3]}, "LDA": {"a_b_c_A": [5.213, 5.037, 5.149], "angles_deg": [90.0, 90.0, 99.3]}, "gap_eV": {"r²SCAN+rVV10": 3.08, "r²SCAN": 3.03, "PBEsol": 2.59, "LDA": 2.58, "HSE06": 3.75}, "last_filled_and_first_empty_levels'_shifts_from_the_polar_phase_eV": {"HSE06": [0.03, -0.08]}, "lowest_sites_found": [{"what": "anion vacancy", "bonded_sites": ["Hf", "Hf", "Sn"], "nearest_dopant_A": 2.1}]}, "antipolar orthorhombic (Pbca)": {"search": "The last vacancy had 52 distinct sites, and r²SCAN+rVV10 refined 6.", "r²SCAN+rVV10": {"a_b_c_A": [5.226, 4.981, 5.059], "volume_per_cation_site_A3": 32.92, "by_element": {"Sn": {"coordination": 5.8, "bond_A": 2.307, "bader_charge_e": 1.47}, "Hf": {"coordination": 6.8, "bond_A": 2.131, "bader_charge_e": 2.73}, "O": {"coordination": 3.4, "bond_A": 2.132, "bader_charge_e": -1.36}}}, "r²SCAN": {"a_b_c_A": [5.237, 4.997, 5.075]}, "PBEsol": {"a_b_c_A": [5.226, 4.982, 5.059]}, "LDA": {"a_b_c_A": [5.184, 4.939, 5.013]}, "gap_eV": {"r²SCAN+rVV10": 3.1, "r²SCAN": 3.1, "PBEsol": 2.68, "LDA": 2.67, "HSE06": 3.76}, "last_filled_and_first_empty_levels'_shifts_from_the_polar_phase_eV": {"HSE06": [0.05, -0.06]}, "lowest_sites_found": [{"what": "anion vacancy", "bonded_sites": ["Hf", "Hf", "Sn"], "nearest_dopant_A": 2.0}]}, "tetragonal (P4₂/nmc)": {"search": "The last vacancy had 24 distinct sites, and r²SCAN+rVV10 refined 6.", "r²SCAN+rVV10": {"a_b_c_A": [5.185, 5.052, 5.052], "volume_per_cation_site_A3": 33.08, "by_element": {"Sn": {"coordination": 4.0, "bond_A": 2.173, "bader_charge_e": 1.44}, "Hf": {"coordination": 6.4, "bond_A": 2.13, "bader_charge_e": 2.73}, "O": {"coordination": 3.2, "bond_A": 2.132, "bader_charge_e": -1.37}}, "rms_shift_from_the_pure_phase_A": 0.16, "share_of_Hf_and_Zr_with_eight_bonds_of_those_that_vacancies_allow": 1.0}, "PBEsol": {"a_b_c_A": [5.178, 5.052, 5.052]}, "LDA": {"a_b_c_A": [5.109, 5.008, 5.008]}, "gap_eV": {"r²SCAN+rVV10": 3.65, "PBEsol": 3.18, "LDA": 3.06, "HSE06": 4.43}, "last_filled_and_first_empty_levels'_shifts_from_the_polar_phase_eV": {"HSE06": [0.02, 0.58]}, "lowest_sites_found": [{"what": "anion vacancy", "bonded_sites": ["Hf", "Hf", "Hf", "Sn"], "nearest_dopant_A": 2.1}]}, "non-polar orthorhombic (Pbcn)": {"search": "The last vacancy had 29 distinct sites, and r²SCAN+rVV10 refined 6.", "r²SCAN+rVV10": {"a_b_c_A": [5.703, 4.904, 5.199], "volume_per_cation_site_A3": 36.35, "by_element": {"Sn": {"coordination": 4.5, "bond_A": 2.207, "bader_charge_e": 1.47}, "Hf": {"coordination": 5.8, "bond_A": 2.078, "bader_charge_e": 2.73}, "O": {"coordination": 2.9, "bond_A": 2.08, "bader_charge_e": -1.37}}}, "r²SCAN": {"a_b_c_A": [5.734, 4.905, 5.221]}, "PBEsol": {"a_b_c_A": [5.708, 4.907, 5.199]}, "LDA": {"a_b_c_A": [5.633, 4.886, 5.144]}, "gap_eV": {"r²SCAN+rVV10": 3.63, "r²SCAN": 3.58, "PBEsol": 3.14, "LDA": 3.15, "HSE06": 4.31}, "last_filled_and_first_empty_levels'_shifts_from_the_polar_phase_eV": {"HSE06": [-0.29, 0.15]}, "lowest_sites_found": [{"what": "anion vacancy", "bonded_sites": ["Hf", "Hf", "Sn"], "nearest_dopant_A": 2.0}]}}, "r²SCAN+rVV10_structure_of_the_polar_phase": {"cell_A": [[10.482, 0.0, 0.0], [0.0, 10.019, 0.0], [0.0, 0.0, 10.106]], "fractional_positions": {"Sn": "0.0060 0.9810 0.0008", "Hf": "0.0187 0.0109 0.4979; 0.9856 0.2385 0.2443; 0.9836 0.2417 0.7513; 0.0173 0.5135 0.0013; 0.0171 0.5051 0.4994; 0.9840 0.7390 0.2555; 0.9891 0.7391 0.7385; 0.2340 0.0101 0.2492; 0.2328 0.0114 0.7512; 0.2614 0.2388 0.9986; 0.2674 0.2411 0.4990; 0.2345 0.5092 0.2503; 0.2344 0.5087 0.7507; 0.2697 0.7424 0.0011; 0.2689 0.7437 0.5009; 0.5162 0.0112 0.9996; 0.5179 0.0114 0.4998; 0.4830 0.2420 0.2489; 0.4835 0.2430 0.7497; 0.5137 0.5077 0.9997; 0.5173 0.5094 0.5016; 0.4837 0.7425 0.2521; 0.4845 0.7433 0.7501; 0.7348 0.0125 0.2477; 0.7347 0.0129 0.7478; 0.7651 0.2440 0.9990; 0.7692 0.2422 0.4982; 0.7341 0.5068 0.2523; 0.7358 0.5114 0.7527; 0.7556 0.7417 0.0092; 0.7662 0.7438 0.5017", "O": "0.1311 0.1415 0.1232; 0.1195 0.1478 0.3733; 0.1333 0.1469 0.6229; 0.1164 0.1479 0.8730; 0.0667 0.4121 0.1793; 0.1855 0.4114 0.4314; 0.0670 0.4132 0.6812; 0.1842 0.4144 0.9318; 0.1338 0.6485 0.1259; 0.1178 0.6441 0.3765; 0.1344 0.6464 0.6243; 0.1145 0.6518 0.8753; 0.0674 0.9093 0.1976; 0.1878 0.9137 0.4352; 0.0669 0.9127 0.6817; 0.1947 0.9110 0.9319; 0.3827 0.1051 0.1234; 0.3691 0.1054 0.3743; 0.3839 0.1066 0.6246; 0.3667 0.1067 0.8742; 0.3147 0.3385 0.1819; 0.4355 0.3403 0.4314; 0.3167 0.3415 0.6803; 0.4325 0.3401 0.9308; 0.3840 0.6046 0.1266; 0.3676 0.6060 0.3758; 0.3844 0.6063 0.6256; 0.3664 0.6064 0.8753; 0.3186 0.8400 0.1825; 0.4366 0.8405 0.4322; 0.3173 0.8406 0.6824; 0.4403 0.8388 0.9326; 0.6312 0.1473 0.1237; 0.6189 0.1464 0.3732; 0.6337 0.1488 0.6236; 0.6128 0.1455 0.8746; 0.5663 0.4110 0.1808; 0.6840 0.4111 0.4310; 0.5678 0.4143 0.6841; 0.6847 0.4158 0.9315; 0.6314 0.6444 0.1280; 0.6175 0.6464 0.3772; 0.6358 0.6467 0.6278; 0.6150 0.6466 0.8779; 0.5694 0.9096 0.1788; 0.6863 0.9131 0.4316; 0.5673 0.9124 0.6809; 0.6938 0.9144 0.9323; 0.8800 0.1070 0.1207; 0.8703 0.1041 0.3718; 0.8844 0.1064 0.6213; 0.8552 0.1240 0.8648; 0.8173 0.3400 0.1814; 0.9355 0.3391 0.4271; 0.8172 0.3455 0.6750; 0.9303 0.3525 0.9261; 0.8816 0.6060 0.1257; 0.8660 0.6050 0.3771; 0.8851 0.6050 0.6253; 0.8679 0.6331 0.8775; 0.8177 0.8401 0.1829; 0.9365 0.8369 0.4379; 0.8200 0.8419 0.6852"}}, "notes_on_the_results": {"doubts": ["In r²SCAN, the tetragonal phase relaxed to a structure nearer to the polar phase. It ended 0.07 Å rms from the pure polar phase, with 0 atoms over 0.7 Å from its sites, and 6% of the way to the antipolar phase."]}, "run_times": ["one phase's search with PET-MAD, and its r²SCAN+rVV10 relaxations in our DFT code, 3 runs (96 atoms): 225 to 819 s each on 4 vCPUs (AMD EPYC).", "one phase's search with PET-MAD, and its r²SCAN+rVV10 relaxations in our DFT code, 7 runs (96 atoms): 168 to 518 s each on 8 vCPUs (AMD EPYC).", "r²SCAN+rVV10 single points in our DFT code with a vacancy on each distinct site, and relaxations with steps from PET-MAD, 5 runs (95 atoms): 1,125 to 2,312 s each on 8 vCPUs (AMD EPYC).", "tighter r²SCAN+rVV10 relaxations of the phases in our DFT code, 5 runs (95 atoms): 67 to 192 s each on 8 vCPUs (AMD EPYC, Intel Xeon).", "r²SCAN+rVV10 single points in our DFT code, with a search for lower electronic states and Bader charges (95 atoms): 1,481 s on 8 vCPUs (AMD EPYC).", "the phases, bands and saddle relaxed again in r²SCAN, in our DFT code, with steps from PET-MAD (95 atoms): 2,045 s on 8 vCPUs (AMD EPYC).", "tighter r²SCAN relaxations of the phases in our DFT code (95 atoms): 412 s on 8 vCPUs (AMD EPYC).", "r²SCAN single points in our DFT code, with a search for lower electronic states (95 atoms): 620 s on 8 vCPUs (AMD EPYC).", "the phases, bands and saddle relaxed again in PBEsol, in our DFT code, with steps from PET-MAD (95 atoms): 1,356 s on 8 vCPUs (AMD EPYC).", "tighter PBEsol relaxations of the phases in our DFT code (95 atoms): 200 s on 8 vCPUs (AMD EPYC).", "PBEsol single points in our DFT code, with a search for lower electronic states (95 atoms): 178 s on 8 vCPUs (AMD EPYC).", "the phases, bands and saddle relaxed again in LDA, in our DFT code, with steps from PET-MAD (95 atoms): 1,899 s on 8 vCPUs (Intel Xeon).", "tighter LDA relaxations of the phases in our DFT code (95 atoms): 171 s on 8 vCPUs (AMD EPYC).", "LDA single points in our DFT code, with a search for lower electronic states (95 atoms): 164 s on 8 vCPUs (AMD EPYC).", "HSE06 single points in our DFT code, with a search for lower electronic states, 2 runs (95 atoms): 84 s each on one H100.", "r²SCAN+rVV10 single points in our DFT code, with a search for lower electronic states (95 atoms): 168 s on 16 vCPUs (Intel Xeon)."]}